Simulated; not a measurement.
{"series": "CH3C(CH3)N*, on the clean faces of conductors", "what_changes": "the face", "about": "These values are gathered from the members' own records, and the series may have further members that aren't given here. A pair of members is compared in the methods that have both. The methods disagree on it if two put it in opposite orders, each by more than any stated margin, and it's otherwise too close to tell if one is within that margin. Signs are counted likewise. A percentage is null where the mean size is within the margin. Agreement between methods doesn't show that they're right.", "quantities": [{"quantity": "the energy of 3 CH4(g) + NH3(g) → CH3C(CH3)N* + 4.5 H2(g), in eV", "methods_and_checks": ["Plane-wave PAW DFT. rev-vdW-DF2 made the structures and vibrations, from starts that learned potentials proposed, and r²SCAN+rVV10, optB88-vdW and RPBE are single points on those structures. optB88-vdW is close kin to rev-vdW-DF2, so their agreement shows little, and RPBE has no dispersion, so it binds large fragments too weakly. A star marks what is adsorbed. Each fragment is alone in its cell on a clean face, where a film that grows is crowded and rough. Energies are electronic, with no zero-point energy unless they say so. Against 9 binding energies of H, O and small molecules on Ru, Rh and Ir, derived from measurements, the mean absolute error was 0.33 eV (29% of the mean size) in rev-vdW-DF2, 0.49 (43%) in r²SCAN+rVV10, 0.33 (29%) in optB88-vdW and 0.29 (25%) in RPBE. In rev-vdW-DF2, all of them were too strong. RPBE's error is mostly that of NH₃ and two alkanes, which it binds too weakly or not at all. In rev-vdW-DF2, 7 differences between them of over 0.2 eV (0.61 on average) were 25% off, and 100% had the right sign. So rev-vdW-DF2 missed our pass mark (0.2 eV and 25%, with differences under 50% off and 85% right in sign). Trends between faces are barely tested. No measured case had a halogen, a precursor or a large ligand, or was on Mo or a compound."], "members": [{"member": "Al₃Ta(110)", "rev-vdW-DF2": 1.63, "r²SCAN+rVV10": 2.0, "optB88-vdW": 1.49, "RPBE": 2.61}, {"member": "Co(0001)", "rev-vdW-DF2": 1.69, "r²SCAN+rVV10": 2.02, "optB88-vdW": 1.65, "RPBE": 3.21}, {"member": "CoSi(100)", "rev-vdW-DF2": 1.75, "r²SCAN+rVV10": 2.05, "optB88-vdW": 1.65, "RPBE": 2.89}, {"member": "CoSi₂(111)", "rev-vdW-DF2": 1.82, "r²SCAN+rVV10": 2.02, "optB88-vdW": 1.74, "RPBE": 2.96}, {"member": "Cu(111)", "rev-vdW-DF2": 2.56, "r²SCAN+rVV10": 2.69, "optB88-vdW": 2.47, "RPBE": 3.83}, {"member": "Mo(110)", "rev-vdW-DF2": 0.67, "r²SCAN+rVV10": 0.91, "optB88-vdW": 0.62, "RPBE": 2.14}, {"member": "Mo(111)", "rev-vdW-DF2": 1.18, "r²SCAN+rVV10": 1.44, "optB88-vdW": 1.17, "RPBE": 2.75}, {"member": "Mo(321)", "rev-vdW-DF2": 0.78, "r²SCAN+rVV10": 1.01, "optB88-vdW": 0.75, "RPBE": 2.28}, {"member": "Mo₃Si(110)", "rev-vdW-DF2": 1.85, "r²SCAN+rVV10": 2.22, "optB88-vdW": 1.75, "RPBE": 3.02}, {"member": "Ni(111)", "rev-vdW-DF2": 1.75, "r²SCAN+rVV10": 1.97, "optB88-vdW": 1.69, "RPBE": 3.22}, {"member": "NiAl(100)", "rev-vdW-DF2": 1.02, "r²SCAN+rVV10": 1.33, "optB88-vdW": 0.87, "RPBE": 2.09}, {"member": "NiAl(110)", "rev-vdW-DF2": 2.04, "r²SCAN+rVV10": 2.29, "optB88-vdW": 1.94, "RPBE": 3.47}, {"member": "NiSi(010)", "rev-vdW-DF2": 1.55, "r²SCAN+rVV10": 1.79, "optB88-vdW": 1.44, "RPBE": 2.72}, {"member": "NiSi(111)", "rev-vdW-DF2": 1.58, "r²SCAN+rVV10": 1.79, "optB88-vdW": 1.5, "RPBE": 2.98}, {"member": "NiSi₂(111)", "rev-vdW-DF2": 2.27, "r²SCAN+rVV10": 2.55, "optB88-vdW": 2.13, "RPBE": 3.23}, {"member": "Ni₂Al₃(10-11)", "rev-vdW-DF2": 1.15, "r²SCAN+rVV10": 1.43, "optB88-vdW": 1.01, "RPBE": 2.49}, {"member": "TaSi₂(10-12)", "rev-vdW-DF2": 1.42, "r²SCAN+rVV10": 1.7, "optB88-vdW": 1.34, "RPBE": 2.6}, {"member": "TiN(100)", "rev-vdW-DF2": 2.55, "r²SCAN+rVV10": 2.8, "optB88-vdW": 2.35, "RPBE": 3.39}, {"member": "W(110)", "rev-vdW-DF2": 0.53, "r²SCAN+rVV10": 0.69, "optB88-vdW": 0.52, "RPBE": 2.02}, {"member": "hexagonal MoSi₂(10-11)", "rev-vdW-DF2": 1.49, "r²SCAN+rVV10": 1.76, "optB88-vdW": 1.39, "RPBE": 2.79}, {"member": "ε-TaN(10-11)", "rev-vdW-DF2": 0.72, "r²SCAN+rVV10": 0.95, "optB88-vdW": 0.57, "RPBE": 2.08}, {"member": "η₂-CuAl(001)", "rev-vdW-DF2": 1.56, "r²SCAN+rVV10": 1.98, "optB88-vdW": 1.37, "RPBE": 2.57}, {"member": "θ-CuAl₂(001)", "rev-vdW-DF2": 1.47, "r²SCAN+rVV10": 1.79, "optB88-vdW": 1.3, "RPBE": 2.74}, {"member": "θ-CuAl₂(101)", "rev-vdW-DF2": 1.87, "r²SCAN+rVV10": 2.08, "optB88-vdW": 1.74, "RPBE": 2.89}], "agreement": {"margin": 0.05, "all methods but RPBE": {"on_each_member's_sign": {"agree": 24, "disagree": 0}, "on_each_pair's_order": {"agree": 239, "disagree": 3, "too_close_to_tell": 34}}, "all methods": {"on_each_member's_sign": {"agree": 24, "disagree": 0}, "on_each_pair's_order": {"agree": 215, "disagree": 27, "too_close_to_tell": 34}}, "r²SCAN+rVV10 against rev-vdW-DF2": {"on_each_member's_sign": {"agree": 24, "disagree": 0}, "on_each_pair's_order": {"agree": 245, "disagree": 0, "too_close_to_tell": 31}, "mean_difference": 0.265, "mean_absolute_difference_as_percent_of_the_mean_size": 17.2, "mean_absolute_difference_in_changes_between_members_as_percent_of_their_mean_size": 12.2}, "optB88-vdW against rev-vdW-DF2": {"on_each_member's_sign": {"agree": 24, "disagree": 0}, "on_each_pair's_order": {"agree": 253, "disagree": 0, "too_close_to_tell": 23}, "mean_difference": -0.102, "mean_absolute_difference_as_percent_of_the_mean_size": 6.6, "mean_absolute_difference_in_changes_between_members_as_percent_of_their_mean_size": 9.8}, "RPBE against rev-vdW-DF2": {"on_each_member's_sign": {"agree": 24, "disagree": 0}, "on_each_pair's_order": {"agree": 227, "disagree": 21, "too_close_to_tell": 28}, "mean_difference": 1.25, "mean_absolute_difference_as_percent_of_the_mean_size": 81.5, "mean_absolute_difference_in_changes_between_members_as_percent_of_their_mean_size": 38.7}}}]}